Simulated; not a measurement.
{"formula": "Cr3C2", "space_group": "Cmcm", "property": "surface energy and work function", "of": {"face": "(0 0 1)", "terminations": ["CrC, with Cr at 1.27 Å beneath it as cut", "Cr, with C at 0.49 Å beneath it as cut"]}, "method": {"name": "r²SCAN on a slab", "program": "dft", "known_error": "In our r²SCAN tests on four faces of Fe and Ni, work functions were 0.25 to 1.0 eV too low, and Fe's mean surface energy matched measurement; other magnets' are untested."}, "notes": ["The slab was started in the crystal's magnetic order, and no other was tried at the face.", "The surface stress is rough: in our test on one face of a metal, it went from 0.8 to 1.9 N/m with the mesh and the thickness.", "The moments are sizes, for each element's outermost atoms, however deep those lie. Each is within a sphere whose radius is about 0.4 of its atom's shortest bond, so a change in that bond at the face changes the value by that alone.", "The cut breaks 46.1 Cr–Cr (2.54 to 2.93 Å) and 30.7 Cr–C (1.99 to 2.45 Å) bonds per nm², for the two new faces together.", "The slab's two sides differ, so its energy and stress are their means, and any pair of numbers is in the order of the terminations.", "The slab is bare and stoichiometric. A learned potential (PET-OMat) chose its cut and starting positions, from which r²SCAN relaxed it, with its middle held. A reconstruction may have been missed, and no other thickness was tried.", "The remaining notes are on the crystal's structure and ground state.", "A real form can lie above another if it is made at high pressure or temperature. DFT can also misrank two forms, as r²SCAN puts rutile above anatase, and hcp Co above bcc.", "r²SCAN puts the magnetic metals Cr, Fe and Co too low in energy beside many of their compounds, so one that has been made can seem unstable, most of all where that element is among its competing phases.", "r²SCAN can give a metal moments that are too large, or that the real one lacks, and can choose the wrong order."], "structure": {"cell": {"a": 2.823, "b": 9.227, "c": 7.023}, "sites": [["Cr", "4c", 0, 0.102, 0.25], ["Cr", "8f", 0, 0.36, 0.0694], ["C", "4a", 0, 0, 0], ["C", "4c", 0, 0.7458, 0.25]], "relaxed_in": "r²SCAN", "starting_structure": "a calculated one from the Materials Project", "slab": {"atoms": 40, "thickness_A": 14.0, "surface_cell": {"a": 2.82, "b": 9.23, "gamma": 90.0}}}, "values": {"mean_surface_energy_J_per_m2": 2.18, "work_function_eV": [4.18, 4.33], "mean_tensile_surface_stress_averaged_over_directions_N_per_m": 0.7, "outer_atoms_move_out_from_slab_middle_A": [{"Cr": 0.03, "C": -0.26}, {"Cr": -0.07}], "moment_within_spheres_of_topmost_atoms_μB": [{"Cr": 1.98}, {"Cr": 2.24}], "their_moment_within_spheres_in_the_crystal_μB": [{"Cr": 1.04}, {"Cr": 1.16}]}, "ground_state": {"method": "r²SCAN", "program": "dft", "energy_above_hull_meV_per_atom": 26, "magnetic_order": "antiferromagnetic"}, "notes_on_the_results": {"notes": ["Another cut of this face gives 2.05 J/m².", "The remaining notes are on the crystal's structure and ground state.", "The crystal lies 26 meV per atom above another structure of this formula, a measured one (COD 9009906) in space group Pnma."]}, "run_times": {"this_property": ["The learned potential PET-OMat, first guess at the structure, which DFT may not use (20 atoms): 8 s on 4 vCPUs (Intel Xeon).", "The learned potential PET-OMat, screening and relaxations of candidate slabs, 4 runs: from 44 s (at most 96 atoms, 1 face) to 2.7 min (at most 140 atoms, 7 faces) on 16 vCPUs (AMD EPYC), summing to 7.5 min.", "r²SCAN relaxation in a fixed cell, 4 runs (spin-polarised, cell with vacuum): from 20 min (40 atoms, 52 k-points, 7 steps) to 82 min (80 atoms, 24 k-points, 7 steps) on 16 vCPUs, summing to 2.8 h.", "r²SCAN single point (100 atoms, 40 k-points, spin-polarised, cell with vacuum): 16 min on 32 vCPUs (AMD EPYC).", "r²SCAN single point, 6 runs (spin-polarised): from 1.8 min (20 atoms, 1,200 k-points) to 70 min (80 atoms, 48 k-points, cell with vacuum) on 16 vCPUs (AMD EPYC), summing to 94 min.", "Together these used 80 vCPU-hours.", "These runs were for 4 cuts of its faces together."]}}